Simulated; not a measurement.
{"formula": "Sc2VIr5B2", "space_group": "P4/mbm", "property": "magnetic moments under pressure", "method": {"name": "r²SCAN, from cells of slightly less and more volume with the shape and atoms relaxed, at 0 K", "program": "dft", "known_error": "In our tests of r²SCAN on three strongly magnetic metals, the net moment's fall with pressure was within 12% of the measured one in two of them, but three times too small in YFe₂, and in 29 crystals whose d ln m/d ln V was 1 or more, another meta-GGA found no magnetic order in half, and typically differed by a factor of two in the rest."}, "notes": ["The values leave out spin–orbit coupling.", "The remaining notes are on the crystal's structure and ground state.", "r²SCAN can give a metal moments that are too large, or that the real one lacks, and can choose the wrong order."], "structure": {"cell": {"a": 9.37, "c": 3.065}, "sites": [["Sc", "4g", 0.1765, 0.6765, 0], ["V", "2a", 0, 0, 0], ["Ir", "2c", 0, 0.5, 0.5], ["Ir", "8j", 0.0706, 0.2184, 0.5], ["B", "4g", 0.3775, 0.8775, 0]], "relaxed_in": "r²SCAN", "starting_structure": "a measured one from the Crystallography Open Database"}, "values": {"log_moment_slope_with_log_volume": 1.32, "hydrostatic_bulk_modulus_GPa": 251}, "ground_state": {"method": "r²SCAN", "program": "dft", "energy_above_hull_meV_per_atom": 19, "magnetic_order": "antiferromagnetic"}, "notes_on_the_results": {"notes": ["With 2% less and more volume (steps of 0.02 in ln V), and the shape and atoms relaxed, in the same magnetic order, the pressure changes by +5.26 and −4.77 GPa, which is a bulk modulus of 251 GPa. Each 1% of volume changes a by 0.36% and c by 0.28%.", "The integral of the spin density's size, which is 0.19 μB per atom, changes by −2.60% when squeezed and by +2.66% when stretched, so d ln m/d ln V is 1.32."]}, "run_times": {"this_property": ["r²SCAN relaxation in a fixed cell, 7 runs (20 atoms, 324 k-points, spin-polarised): from 36 s (2 steps) to 82 s (4 steps) on 16 vCPUs (AMD EPYC), summing to 6.1 min."]}}